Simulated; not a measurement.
{"formula": "CoC2N4H2", "space_group": "Pnnm", "property": "band gap", "method": {"name": "HSE06, without phonons or spin–orbit coupling", "program": "dft", "known_error": "In our tests on 44 magnetic insulators of 3d metals, HSE06 missed the measured gap, mostly an edge of absorption, by 0.7 eV on average, and was usually too wide."}, "notes": ["The least direct gap is taken within one spin.", "HSE06 can open a false gap in a magnetic chalcogenide, pnictide or intermetallic compound of V, Cr, Fe, Co or Ni that is really a metal, or make a real gap far too wide: in one of our tests three times the measured one.", "Excitations within a partly filled d shell can absorb light far below this gap.", "The remaining notes are on the crystal's structure and ground state.", "r²SCAN can choose the wrong magnetic order, or give one to a crystal that really has none."], "structure": {"cell": {"a": 6.581, "b": 8.629, "c": 3.261}, "sites": [["Co", "2a", 0, 0, 0], ["C", "4g", 0.1692, 0.3457, 0], ["N", "4g", 0.0766, 0.2299, 0], ["N", "4g", 0.2823, 0.469, 0], ["H", "4g", 0.1994, 0.5688, 0]], "relaxed_in": "r²SCAN", "starting_structure": "a calculated one from the Materials Project"}, "values": {"band_gap_eV": 3.33, "gap_type": "between opposite spins", "valence_top_at": "Γ", "conduction_bottom_at": "Γ", "least_direct_gap_eV": 3.46, "least_direct_gap_at": "Γ"}, "ground_state": {"method": "r²SCAN", "program": "dft", "energy_above_hull_meV_per_atom": 173, "band_gap_eV": 0.9, "magnetic_order": "ferromagnetic"}, "notes_on_the_results": {"notes": ["The valence top is in the majority spin, and the conduction bottom in the other."]}, "run_times": {"this_property": ["HSE06 single point (18 atoms, 48 k-points, spin-polarised): 34 s on 16 vCPUs (AMD EPYC)."]}}